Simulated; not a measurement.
{"formula": "Cd2SeS", "space_group": "I-42d", "property": "dielectric response", "method": {"name": "r²SCAN perturbation theory for the field, and r²SCAN+rVV10 finite displacements for the vibrations, at 0 K", "program": "dft", "known_error": "In our tests against measurements, in r²SCAN, electronic permittivities of main-group and closed-shell compounds were typically 4% too high (65 crystals), and static ones under 20 were 4% off (85, mostly measured at room temperature)."}, "notes": ["In our tests on crystals that have gaps under 1.5 eV and no Pb or Bi, the electronic permittivity was up to 40% off.", "The indices and the reflectance, at normal incidence, hold well below the gap and above the vibrations, and the polarisability is by Clausius and Mossotti's relation. A single permittivity is a mean over directions, and the single index and the reflectance follow from the mean electronic permittivity. The principal indices are listed lowest first, and the birefringence is their spread.", "Tensors have x along a and y in the plane of a and b, and a Born tensor is that of the atom at its site's listed position, with a row for each direction of the field.", "The listed frequencies are harmonic, at Γ and transverse, with each degenerate set given once. Stability away from Γ wasn't calculated.", "The static permittivity is for a cell that keeps its shape, so it leaves out any part from a piezoelectric strain.", "The remaining notes are on the crystal's structure and ground state.", "The gap in r²SCAN+rVV10 is typically 20 to 30% too narrow, by our tests."], "caution": "Some of these results are doubtful; see the notes after them.", "structure": {"cell": {"a": 5.976, "c": 11.94}, "sites": [["Cd", "8d", 0.2646, 0.25, 0.125], ["Se", "4a", 0, 0, 0], ["S", "4b", 0, 0, 0.5]], "relaxed_in": "r²SCAN+rVV10", "starting_structure": "a calculated one from the Alexandria database"}, "values": {"static_permittivity": 9.43, "electronic_permittivity": 6.0, "ionic_permittivity": 3.43, "refractive_index": 2.45, "principal_refractive_indices": [2.447, 2.447, 2.451], "birefringence": 0.004, "reflectance_below_the_gap": 0.176, "electronic_polarisability_Å3_per_formula_unit": 15.9, "static_permittivity_tensor": [[9.43, 0, 0], [0, 9.43, 0], [0, 0, 9.43]], "electronic_permittivity_tensor": [[5.99, 0, 0], [0, 5.99, 0], [0, 0, 6.01]], "born_charges_e": [{"site": "Cd", "mean": 2.21, "tensor": [[2.22, 0, 0], [0, 2.21, 0.03], [0, 0.05, 2.21]]}, {"site": "Se", "mean": -2.09, "tensor": [[-2.1, 0.04, 0], [-0.04, -2.1, 0], [0, 0, -2.07]]}, {"site": "S", "mean": -2.34, "tensor": [[-2.33, -0.05, 0], [0.05, -2.33, 0], [0, 0, -2.35]]}], "infrared_active_frequencies_cm-1": [43, 57, 66, 173, 173, 187, 257, 261, 278], "permittivity_that_each_adds": [0.0, 0.01, 0.0, 0.76, 1.39, 0.16, 0.68, 0.37, 0.06], "other_optical_frequencies_cm-1": [65, 133, 133, 146, 184, 282], "highest_polar_longitudinal_frequency_cm-1": 290}, "measured": ["Measured on Cd2SeS (alloy, P63mc): refractive index 2.35 (film, transmission)."], "ground_state": {"method": "r²SCAN+rVV10", "program": "dft", "energy_above_hull_meV_per_atom": 4, "magnetic_order": "none"}, "notes_on_the_results": {"notes": ["The least direct gap is only 1.24 eV in r²SCAN, whose gaps are usually too narrow, so the electronic permittivity and the figures that follow from it may be too large. In our tests r²SCAN's ε∞ was 7% above measurement in GaAs, but 29% in Cu₂O, whose band edge has d states.", "Of the 3.43 that the ions add to the mean permittivity, 1.39 comes from the vibration at 173 cm⁻¹ (kinetic energy 71% Se and 28% Cd), 0.76 from that at 173 cm⁻¹ (62% Se and 36% Cd) and 0.68 from that at 257 cm⁻¹ (88% S). The polar vibrations' mean frequency, weighted by what each adds and taken over inverse squares, is 192 cm⁻¹. That leaves out those under 173 cm⁻¹, which together add only 0.01.", "The lowest optical vibration's kinetic energy is 77% Cd and 20% Se, and the highest one's 95% S."]}, "run_times": {"this_property": ["r²SCAN+rVV10 finite-difference Γ-point phonons with their ground state (8 atoms, 147 k-points): 59 s on 16 vCPUs (AMD EPYC).", "r²SCAN DFPT permittivity and Born charges with their ground state (8 atoms, 147 k-points, 8×8×8 k-mesh for the density and further k-points of its own for the field's response): 1.9 min on 16 vCPUs (AMD EPYC).", "Together these used 45 vCPU-minutes."]}}